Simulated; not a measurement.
{"formula": "CaSn2Se3", "space_group": "P-3m1", "property": "band gap", "method": {"name": "HSE06, without phonons or spin–orbit coupling, but for the values that name the coupling", "program": "dft", "known_error": "In our tests on 27 semiconductors to which it gave under 1 eV, HSE06 missed the measured gap by 0.2 eV on average."}, "notes": ["The change that spin–orbit coupling makes to the gap is from HSE06 made self-consistent with it.", "In our tests on 16 gaps under 4 eV, HSE06 with the coupling was 0.2 eV narrower than measured on average, and it can be 1 eV narrower in an ionic crystal."], "structure": {"cell": {"a": 4.227, "c": 10.434}, "sites": [["Ca", "1a", 0, 0, 0], ["Sn", "2d", "1/3", "2/3", 0.333], ["Se", "1b", 0, 0, 0.5], ["Se", "2d", "1/3", "2/3", 0.8387]], "relaxed_in": "r²SCAN+rVV10", "starting_structure": "a calculated one from the Open Quantum Materials Database"}, "values": {"band_gap_eV": 0.66, "gap_type": "direct", "valence_top_at": "Γ", "conduction_bottom_at": "Γ", "least_direct_gap_eV": 0.66, "band_gap_with_spin_orbit_eV": 0.6, "least_direct_gap_with_spin_orbit_eV": 0.6}, "ground_state": {"method": "r²SCAN+rVV10", "program": "dft", "energy_above_hull_meV_per_atom": 69, "band_gap_eV": 0.47, "band_gap_with_spin_orbit_eV": 0.41, "magnetic_order": "none"}, "run_times": {"this_property": ["HSE06 single point with band energies (6 atoms, 144 k-points, bands at 3 k-points): 24 s on 16 vCPUs (AMD EPYC).", "HSE06 single point (6 atoms, 36 k-points): 7 s on 16 vCPUs (AMD EPYC).", "HSE06+SOC single point (6 atoms, 36 k-points): 35 s on 16 vCPUs (AMD EPYC).", "Together these used 18 vCPU-minutes."]}}